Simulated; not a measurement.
{"formula": "Sc2Rh", "space_group": "Fddd", "property": "relaxed structure and formation energy", "method": {"name": "r²SCAN", "program": "dft", "known_error": "On alloys and other crystals with few anions or none in our tests, it missed measured formation enthalpies by 0.05 eV per atom and volumes by 1.5% on average. Its competing phases and elements may have used any of our builds. Put on one zero, their energies agreed within 0.13 meV per atom in nine of ten, but about one magnetic run in fifty ended in another state."}, "notes": ["A learned potential took the relaxation's first steps, and DFT finished it. No distortion of lower symmetry was looked for, except any that an order of spins or orbitals brings, so the crystal may be unstable against one.", "The hull is built from a list of measured and predicted phases of these elements, in the same method. Most of those were relaxed by a learned potential and then loosely by DFT, which in a few left the potential's cell as it was.", "In our tests the cohesive energies of 22 transition metals missed by 0.4 eV per atom on average, and a compound carries its elements' errors in proportion.", "The states at the Fermi level are averaged over about 0.1 eV.", "A label such as Sc1 counts that element's sites, in the structure's order.", "The formation energy is relative to hcp Sc (ferromagnetic in r²SCAN, unlike the real metal; the moments lower that metal by about 40 meV per Sc atom) and fcc Rh."], "caution": "Some of these results are doubtful; see the notes after them.", "values": {"formation_energy_eV_per_atom": -0.694, "energy_above_hull_meV_per_atom": 42, "cohesive_energy_eV_per_atom": 5.19, "band_gap_eV": 0.0, "states_at_fermi_level_per_eV_per_atom": 0.76, "unenhanced_sommerfeld_coefficient_mJ_per_K2_per_mol_of_atoms": 1.8, "density_g_per_cm3": 5.33, "volume_Å3_per_atom": 20.01, "magnetic_order": "ferromagnetic", "kind_of_order_is_decided_in_this_method": false, "net_moment_μB_per_formula_unit": 0.32, "dimensions_of_bonding": 3, "is_polar": false, "nearest_neighbours_Å": {"Sc–Rh": 2.66}, "neighbours": {"Sc1": "4 Rh (2 at 2.75 and 2 at 2.79 Å) and 9 Sc (3 at 3.22, 2 at 3.32 and 4 at 3.45 Å)", "Sc2": "4 Rh (2 at 2.66 and 2 at 2.95 Å) and 9 Sc at 3.15 to 3.45 Å", "Rh": "8 Sc at 2.66 to 2.95 Å and 2 Rh at 2.88 Å"}, "lowest_mixture_of_other_formulas": [{"formula": "Sc11Rh4", "space_group": "Fm-3m", "share_of_atoms": 0.714, "formation_energy_eV_per_atom": -0.601, "structure_is_by_analogy": true}, {"formula": "ScRh", "space_group": "Pm-3m", "share_of_atoms": 0.286, "formation_energy_eV_per_atom": -1.075, "structure_is_from": "the Materials Project"}], "energy_above_that_mixture_meV_per_atom": 42}, "structure": {"origin_choice": 2, "cell": {"a": 5.179, "b": 10.278, "c": 18.044}, "sites": [["Sc", "16f", 0.125, 0.2817, 0.125], ["Sc", "16g", 0.125, 0.125, 0.5356], ["Rh", "16g", 0.125, 0.125, 0.2485]], "relaxed_in": "r²SCAN", "before_relaxation": {"source": "a calculated one, made by putting other elements into a structure from the Materials Project or the Crystallography Open Database and relaxing it with the learned potential PET-OMat", "space_group": "Fddd", "origin_choice": 2, "cell": {"a": 5.247, "b": 10.216, "c": 18.144}, "sites": [["Sc", "16f", 0.125, 0.2826, 0.125], ["Sc", "16g", 0.125, 0.125, 0.5371], ["Rh", "16g", 0.125, 0.125, 0.2506]]}}, "notes_on_the_results": {"notes": ["Another structure of this formula, one built by analogy with a form of Sc₂Ir, in space group Fd-3m, lies 15 meV per atom below the crystal. That structure has a formation energy of −0.708 eV per atom and 19.3 Å³ per atom, and is listed with 24 atoms in its primitive cell. On its own mesh of k-points, that structure's gap is zero in r²SCAN.", "The magnetic order is undecided, since the lowest states are too close to rank with confidence. DFT often gives a metal weak moments that the real one lacks, so this one's may not be real."]}, "run_times": {"relaxation_and_ground_state": ["The learned potential PET-MAD, first guess at the structure, which DFT may not use (12 atoms): 10 s on 4 vCPUs (Intel Xeon).", "r²SCAN single point, 10 runs (12 atoms): from 10 s (160 k-points, light settings) to 10 min (160 k-points, spin-polarised, light settings) on 4 vCPUs, summing to 17 min.", "r²SCAN single point, 2 runs (12 atoms, spin-polarised): 9 s (160 k-points, light settings) and 25 s (480 k-points) on 16 vCPUs (AMD EPYC).", "r²SCAN relaxation, 2 runs (12 atoms, 160 k-points): 51 s (6 steps) and 59 s (spin-polarised, 5 steps) on 4 vCPUs.", "r²SCAN single point with band energies (12 atoms, 480 k-points, bands at 200 k-points, spin-polarised): 4.0 min on 4 vCPUs (Intel Xeon Platinum 8375C).", "Together these used 1.7 vCPU-hours."]}}